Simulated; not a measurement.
{"formula": "Bi2Cu2HfO4Se2", "space_group": "I4/mmm", "property": "refractive index and optical absorption", "method": {"name": "r²SCAN with spin–orbit coupling, by independent particles, with the shift that would give HSE06's gap without the coupling, and without excitons, local fields or phonons", "program": "dft", "known_error": "In our tests it missed 15 measured gaps of compounds of Tl, Pb or Bi by 0.4 eV on average, mostly too low, and eight refractive indices were 4% too high."}, "notes": ["Each transition is smeared by 0.1 eV, which limits how well an onset is placed.", "The remaining notes are on the crystal's structure and ground state.", "r²SCAN binds monovalent Cu in oxides too weakly against divalent Cu and the metal, by about 0.1 eV for each Cu atom in our test against measurement. So it makes Cu₂O unstable against CuO and Cu, though the real one is stable.", "The ground state's two gaps alone don't show whether spin–orbit coupling has inverted the bands.", "r²SCAN puts Cu's and Ag's filled d levels too high, so such a compound's gap is typically 0.8 to 1.5 eV too narrow, and can close.", "With spin–orbit coupling a gap in r²SCAN is usually too narrow, unless the bands are inverted, so it needn't be nearer the real one than the gap without."], "caution": "Some of these results are doubtful; see the notes after them.", "structure": {"cell": {"a": 3.758, "c": 23.86}, "sites": [["Bi", "4e", 0, 0, 0.393], ["Cu", "4d", 0, 0.5, 0.25], ["Hf", "2a", 0, 0, 0], ["O", "8g", 0, 0.5, 0.0517], ["Se", "4e", 0, 0, 0.1813]], "relaxed_in": "r²SCAN", "starting_structure": "a calculated one from the Alexandria database"}, "values": {"refractive_index_at_long_wavelengths": 3.32, "electronic_permittivity": 11.0, "refractive_index_at_589_nm": 3.78, "refractive_index_at_589_nm_by_polarisation": {"across c": 3.81, "along c": 3.85}, "birefringence_at_long_wavelengths": 0.027, "birefringence_at_589_nm": 0.045, "abbe_number": null, "onset_of_direct_absorption_at_1_per_μm_eV": 1.26, "onset_above_band_gap_eV": 0.33, "onset_of_direct_absorption_at_10_per_μm_eV": 1.83, "direct_absorption_at_589_nm_per_μm": 34, "efficiency_of_an_ideal_solar_cell_0.5_μm_thick_by_direct_absorption_percent": 21.7}, "ground_state": {"method": "r²SCAN", "program": "dft", "energy_above_hull_meV_per_atom": 64, "magnetic_order": "none"}, "notes_on_the_results": {"notes": ["Every transition is moved up by 0.60 eV, which without the coupling would make the least direct gap 1.58 eV, as in HSE06. The coupling narrows r²SCAN's least direct gap by 0.40 eV, to 0.57 eV, which the shift makes 1.17 eV. It narrows r²SCAN's band gap by 0.29 eV, and the same change turns the 1.22 eV in HSE06 into 0.93 eV.", "Some polarisation reaches 1 per μm at 1.22 eV, and at 1.59 eV all of them do, a spread of 0.37 eV. By axis, it is first reached at 1.22 eV across c and 1.59 eV along c.", "Up to 8 eV, the mean ε₂, smoothed by 0.1 eV, has peaks of 11 at 2.1 eV, 9.7 at 3.0 eV, 9.9 at 5.6 eV and 9.4 at 6.5 eV.", "Light of 589 nm lies above the direct gap, so the index there is the real part of a complex one, which we haven't tested and which can change fast with the wavelength. The mean index doesn't rise from 656 nm to 486, where it is 4.32 and 3.38, so it has no Abbe number.", "Sunlight (AM1.5G) offers 51.7 mA/cm² above the band gap of 0.93 eV, of which a film 500 nm thick on a mirror, with no reflection at its front, absorbs 37.1 by direct transitions. With only the radiative loss of a perfect absorber with that gap, a film's efficiency would be 21.7%. That is as uncertain as the absorption near the edge.", "Without the coupling, by the same functional and shift, absorption would reach 1 per μm at 1.62 eV, which is 0.40 eV above its band gap of 1.22 eV; the spread between polarisations would be 0.43 eV; at 589 nm the absorption would be 7.3 per μm and the index 3.72; a film's efficiency would be 20.4%.", "The shift exceeds the unshifted direct gap with the coupling, so the strength of the absorption near the edge is uncertain."]}, "run_times": {"this_property": ["r²SCAN single point, 2 runs (11 atoms): 9 s (49 k-points) and 19 s (256 k-points) on 4 vCPUs (Intel Xeon).", "HSE06 single point with band energies (11 atoms, 147 k-points, bands at 4 k-points): 46 s on 16 vCPUs (Intel Xeon).", "r²SCAN+SOC single point with band energies (11 atoms, 100 k-points, with a search for the band edges over many further k-points): 26 s on 16 vCPUs (Intel Xeon).", "r²SCAN+SOC ground state and band symmetries (11 atoms, 8×8×8 k-mesh): 2.1 min on 16 vCPUs (Intel Xeon).", "r²SCAN+SOC single point with independent-particle optics (11 atoms, 144 k-points, 9,216-point k-mesh for the optics, 232 bands): 15 min on 16 vCPUs (Intel Xeon).", "r²SCAN single point with independent-particle optics (11 atoms, 144 k-points, 9,216-point k-mesh for the optics, 116 bands): 2.0 min on 16 vCPUs (Intel Xeon).", "r²SCAN single point with independent-particle optics (11 atoms, 200 k-points, 116 bands, k·p interpolation between the k-points): 87 s on 4 vCPUs (Intel Xeon).", "Together these used 5.6 vCPU-hours."]}}